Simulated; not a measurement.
{"formula": "Mg3N2", "space_group": "Ia-3", "property": "point defect", "of": {"defect": "P on N's site", "site": ["N", "8a", 0, 0, 0]}, "method": {"name": "HSE06 supercell at one k-point, with the atoms held where r²SCAN left them after a search in PBEsol, and corrected for its size", "program": "VASP 6.6.1, with our DFT code for the band gap and the permittivities, and pydefect 0.10.1 for the correction", "known_error": "This sort of defect wasn't checked systematically, but donors' levels deeper than 0.1 eV were 0.3 eV from measured ones on average, and anion vacancies' 0.5 eV."}, "notes": ["An electron that might trap itself beside it wasn't sought. Only the nearest neighbours are listed, so longer bonds may be left out.", "The remaining notes are on the crystal's structure and ground state.", "The gap in r²SCAN is typically 20 to 30% too narrow, by our tests."], "caution": "Some of these results are doubtful; see the notes after them.", "values": {"host_band_gap_eV": 2.75, "stable_charges": [1, 0], "transition_levels": [{"charges": "+1/0", "above_valence_band_eV": 0.48, "below_conduction_band_eV": 2.27}]}, "structure": {"cell": {"a": 9.932}, "sites": [["Mg", "48e", 0.0978, 0.139, 0.6323], ["N", "8a", 0, 0, 0], ["N", "24d", 0.2808, 0, 0.25]], "relaxed_in": "r²SCAN", "starting_structure": "a calculated one from the Materials Project"}, "ground_state": {"method": "r²SCAN", "program": "our DFT code", "energy_above_hull_meV_per_atom": 0, "magnetic_order": "none"}, "notes_on_the_results": {"notes": ["Charges from +2 to −2 were calculated, in a supercell of 80 atoms whose images lie 9.9 Å apart. There, at one mean-value k-point, away from Γ, VASP relaxed 14 defect structures with PBEsol, and then, with r²SCAN, the best at each charge that the defect held. A relaxation stops, often at its first step in the second functional, once it is predicted to gain under 4 meV more in the first or 8 meV in the second, and that gain is counted. One that runs out of steps may have up to 50 meV left. The size correction (after Kumagai and Oba) uses a static permittivity of 9.7. Of two sites it is on the one that is lowest at a charge of 0, by 0.29 eV in PBEsol. Its other charges were started only there, and on another site its levels may differ.", "VASP then ran HSE06 on four of the defect's structures and on the perfect cell, with the atoms held. Those are the states that were stable in r²SCAN or might become so, and the hybrid hasn't tested any other charge. The valence-band top is the perfect cell's highest level, moved by r²SCAN's step from its k-point to the true top, and the gap of 2.8 eV is HSE06's by our DFT code.", "As the Fermi level rises through the gap, the defect's charge goes from +1 to 0. (+1/0) lies 0.48 eV above the valence-band top and 2.27 eV below the conduction-band bottom. No negative state was found to be stable in the gap.", "Counting from the valence-band top, the study from r²SCAN's energies, in the same gap, has (+2/+1) at 0.29 eV; (+1/0) at 0.71 eV.", "At a charge of 0, it has 6 Mg at 2.38 Å, where N had 6 Mg at 2.14 Å. At a charge of +1, with one unpaired electron and 72% of the atoms' spin on one P and two N, it has 6 Mg at 2.43 Å, where N had 6 Mg at 2.14 Å.", "HSE06 often makes so wide a gap too narrow, by a few tenths of an eV or, in the widest, by over 2 eV, so levels may lie further from one edge or both than is given, and one just inside the true gap may be missed."]}, "run_times": {"this_property": ["Our DFT code, r²SCAN single point (40 atoms, 3×3×3 k-mesh): 6 s on 4 vCPUs (Intel Xeon).", "Our DFT code, HSE06 single point with band energies (40 atoms, 3×3×3 k-mesh, bands at 1 k-point): 51 s on 16 vCPUs (AMD EPYC).", "Our DFT code, r²SCAN single point with band energies (40 atoms, 32 k-points, bands at 4 k-points): 11 s on 4 vCPUs (Intel Xeon).", "Our DFT code, r²SCAN DFPT Γ-point phonons, permittivity and Born charges with their ground state (40 atoms, 32 k-points, 32-point k-mesh for the density and further k-points of its own for the field's response): 98 s on 16 vCPUs (AMD EPYC).", "pydefect, finite-size charge corrections, 21 runs: 2 to 8 s each on 4 vCPUs, summing to 67 s.", "Its runs, timed or not, include those on the perfect crystal, and the semilocal search for the defect's structures."]}}